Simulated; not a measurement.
{"formula": "CoFeAlO4", "space_group": "P4_122", "property": "band gap", "method": {"name": "HSE06, without phonons or spin–orbit coupling", "program": "dft", "known_error": "In our tests on 44 magnetic insulators of 3d metals, HSE06 missed the measured gap, mostly an edge of absorption, by 0.7 eV on average, and was usually too wide."}, "notes": ["The least direct gap is taken within one spin.", "HSE06's band edges were sought on its k-mesh, at points where the ground state's bands lie at or near their edges, and where its own levels pointed to a narrower gap. So a place that symmetry doesn't fix is usually taken from those bands, and is only rough.", "Excitations within a partly filled d shell can absorb light far below this gap.", "Coordinates of k are in the reciprocal axes of the conventional cell.", "The remaining notes are on the crystal's structure and ground state.", "r²SCAN+U can choose the wrong magnetic order, or give one to a crystal that really has none."], "structure": {"cell": {"a": 5.865, "c": 8.25}, "sites": [["Co", "4c", 0.2509, 0.2509, 0.375], ["Fe", "4a", 0, 0.2573, 0], ["Al", "4b", 0.5, 0.2576, 0], ["O", "8d", 0.032, 0.2622, 0.7546], ["O", "8d", 0.2622, 0.4801, 0.9812]], "relaxed_in": "r²SCAN+U (U = 2.3 eV on Co and 2.5 eV on Fe)", "starting_structure": "a calculated one from the Open Quantum Materials Database"}, "values": {"band_gap_eV": 2.56, "gap_type": "between opposite spins", "valence_top_at": "near k = (0, 0, 0.27)", "conduction_bottom_at": "Γ", "least_direct_gap_eV": 3.22, "least_direct_gap_at": "Γ", "sizes_of_the_largest_moments_within_atomic_spheres_μB": {"Fe": 4.04, "Co": 2.5, "O": 0.15}}, "ground_state": {"method": "r²SCAN+U", "program": "dft", "energy_above_hull_meV_per_atom": 11, "band_gap_eV": 1.74, "magnetic_order": "ferrimagnetic"}, "notes_on_the_results": {"notes": ["The valence top is in the majority spin, and the conduction bottom in the other.", "At their nearest, the two edges' k-points lie 0.20 Å⁻¹ apart."]}, "run_times": {"this_property": ["HSE06 single point with band energies (28 atoms, 32 k-points, bands at 1 k-point, spin-polarised): 69 s on 16 vCPUs (AMD EPYC)."]}}